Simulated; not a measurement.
{"formula": "Cd3In2S6", "space_group": "R3", "property": "orbital make-up of the electronic states", "method": {"name": "r²SCAN+rVV10, with Löwdin's projections of the states", "program": "our DFT code", "known_error": "In our tests on 61 crystals, our DFT code and VASP agreed within 0.05 eV on a centre and 1 point on a share nine times in ten, but another choice of orbitals often changes a share by 10 to 60% of itself, and typically moves a centre by 0.1 eV, or by 0.3 for an early metal's d and 0.7 for a metal's p."}, "notes": ["Our DFT code projects the states on free atoms' orbitals, made orthogonal by Löwdin's method, and our own script averages over energy, so counts and shares are approximate.", "A shell's centre is the mean energy of the middle 80% of its filled states, over all its element's atoms, and its marks are the means around their 10% and 90% points. Its count includes its share of the bonds, so a formally empty shell has one too.", "In our tests against measurement (in arXiv:1505.05245 and arXiv:2007.11150), r²SCAN put the d states of Zn and Cd 1.6 to 3.2 eV too high.", "Energies are from the valence-band top, and states are counted down to −17 eV. A shell may have gaps between its marks, so its centre is a mean and needn't be a level. Weight in a distant band can pull a mark far out, and the centre too.", "The shares of the highest filled and the lowest empty state are means over any states that are degenerate with them. Those within 0.3 eV can differ, since a flatter band nearby can outweigh that state.", "These states are calculated without spin–orbit coupling, which would split In 5p.", "The remaining notes are on the crystal's structure and ground state.", "The gap in r²SCAN+rVV10 is typically 20 to 30% too narrow, by our tests."], "caution": "Some of these results are doubtful; see the notes after them.", "structure": {"cell": {"a": 7.047, "c": 19.707}, "sites": [["Cd", "9b", 0.001, 0.3098, 0], ["In", "3a", 0, 0, 0.1669], ["In", "3a", 0, 0, 0.4999], ["S", "3a", 0, 0, 0.2929], ["S", "3a", 0, 0, 0.6261], ["S", "3a", 0, 0, 0.9428], ["S", "9b", -0.0047, 0.3329, 0.1288]], "relaxed_in": "r²SCAN+rVV10", "starting_structure": "a calculated one, made by putting other elements into a structure from the Materials Project or the Crystallography Open Database and relaxing it with the learned potential PET-OMat"}, "values": {"filled_shells": {"Cd 4d": {"electrons_per_atom": 10.0, "centre_eV": -7.54, "lower_mark_eV": -7.8, "upper_mark_eV": -7.0}, "In 5s": {"electrons_per_atom": 0.9, "centre_eV": -6.34, "lower_mark_eV": -12.7, "upper_mark_eV": -3.9}, "In 5p": {"electrons_per_atom": 1.5, "centre_eV": null, "lower_mark_eV": null, "upper_mark_eV": -1.7}, "S 3p": {"electrons_per_atom": 4.9, "centre_eV": -2.06, "lower_mark_eV": -4.9, "upper_mark_eV": -0.6}}, "shares_within_0.3_eV_of_the_valence_band_top_percent": {"S 3p": 92, "Cd 4d": 4, "the rest": 4}, "shares_within_0.3_eV_of_the_conduction_band_bottom_percent": {"In 5s": 31, "S 3p": 26, "In 5p": 1, "the rest": 42}, "shares_of_the_highest_filled_state_percent": {"S 3p": 92, "Cd 4d": 4, "the rest": 4}, "shares_of_the_lowest_empty_state_percent": {"In 5s": 31, "S 3p": 21, "the rest": 48}}, "ground_state": {"method": "r²SCAN+rVV10", "program": "our DFT code", "energy_above_hull_meV_per_atom": 60, "magnetic_order": "none"}, "notes_on_the_results": {"notes": ["Part of In 5p lies far down, among the s bands, which pull its lower mark down to −12.4 eV, and can pull its centre too, which comes out at −5.67 eV, so neither is given as a value.", "The rest of the states lies in shells that aren't named, such as most elements' outer s, or in no orbital, as between the atoms. At the conduction-band bottom it is so large that the named shells are a poor description. Most metals' empty p shells aren't projected on, so their neighbours' counts and shares take in part of that weight."]}, "run_times": {"this_property": ["Our DFT code, r²SCAN+rVV10 single point with density of states (11 atoms, 5×5×5 k-mesh, 10×10×10 k-mesh for the density of states): 58 s on 16 vCPUs (Intel Xeon)."]}}